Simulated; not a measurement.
{"formula": "AgAlO2", "space_group": "Pna2_1", "property": "point defect", "of": {"defect": "interstitial Ag"}, "method": {"name": "r²SCAN supercell at one k-point, searched from several starting structures in PBEsol, relaxed in VASP, given its energies by single points in our DFT code, corrected for its size, and set against HSE06's band edges", "program": "VASP 6.6.1 for the supercells' structures, with our DFT code for their energies, our DFT code for the band edges and the permittivity, and pydefect 0.10.1 for the correction", "known_error": "This sort of defect wasn't checked systematically, but donors' levels deeper than 0.1 eV were 0.4 eV from measured ones on average, and anion vacancies' 0.6 eV; formation energies were 0.5 eV off for Schottky and Frenkel pairs, nearly all in halides, and a like calculation of neutral oxygen vacancies was 0.8 eV off. All those tests but the oxygen vacancies' had VASP's energies for the supercells, and not our DFT code's. The cells weren't relaxed again in our DFT code, which would usually change the energies only slightly."}, "notes": ["Charges from +3 to −1 were calculated, in a supercell of 64 atoms whose images lie 10.3 Å apart. There, at one mean-value k-point, away from Γ, VASP relaxed nine defect structures with PBEsol, and then, with r²SCAN, the best at each charge that the defect held. A relaxation stops, often at its first step in the second functional, once it is predicted to gain under 4 meV more in the first or 8 meV in the second, and that gain is counted. One that runs out of steps may have up to 50 meV left. The size correction (after Kumagai and Oba) uses a static permittivity of 7.6 to 9.8 by axis.", "By these energies the crystal can't form from O₂ at 1000 K and 1 bar (−1.10 eV for O), so, of the growths that its competing phases allow, the one that needs the least of that gas is taken, whether or not it is the best. These energies put the crystal 24 meV per atom above its competing phases of other formulas, which is within the functional's error, so it is taken as level with them, which narrows the chemical potentials' range or fixes them. From its element at 0 K, whatever else that would form, it costs 0.07 eV less.", "Where Ag has a partly filled d or f shell, its levels are less sure, since r²SCAN misplaces such a shell.", "The remaining notes are on the crystal's structure and ground state.", "A real form can lie above another if it is made at high pressure or temperature. DFT can also misrank two forms, as r²SCAN puts rutile above anatase, and hcp Co above bcc.", "r²SCAN puts Cu's and Ag's filled d levels too high, so such a compound's gap is typically 0.8 to 1.5 eV too narrow, and can close."], "caution": "Some of these results are doubtful; see the notes after them.", "values": {"host_band_gap_eV": 2.39, "stable_charges": [1, 0], "transition_levels": [{"charges": "+1/0", "above_valence_band_eV": 2.32, "below_conduction_band_eV": 0.07, "kind": "shallow donor"}], "formation_energy_with_fermi_level_at_valence_band_top_eV": {"+2": 0.81, "+1": 0.41, "0": 2.73}, "formation_energy_with_fermi_level_in_mid_gap_eV": 1.6, "growth_for_these_energies": {"chemical_potentials_from_elements_at_0_K_eV": {"Ag": -0.07}, "in_equilibrium_with": ["the phases into which the crystal would decompose, in its place", "solid Al₂O₃ from the Materials Project", "solid Ag₃O from the Materials Project"]}}, "structure": {"cell": {"a": 5.395, "b": 6.97, "c": 5.417}, "sites": [["Ag", "4a", 0.053, 0.135, 0], ["Al", "4a", 0.0643, 0.6245, -0.0002], ["O", "4a", 0.0313, 0.5682, 0.3145], ["O", "4a", 0.1217, 0.1735, 0.4355]], "relaxed_in": "r²SCAN", "starting_structure": "a measured one from the Crystallography Open Database"}, "ground_state": {"method": "r²SCAN", "program": "our DFT code", "energy_above_hull_meV_per_atom": 83, "magnetic_order": "none"}, "notes_on_the_results": {"notes": ["Aligned by the mean electrostatic potential, HSE06's valence-band top lies 0.87 eV below r²SCAN's, and its conduction-band bottom 0.27 eV above r²SCAN's, whose gap is 1.25 eV with the supercell's settings. Unless it is said below, a deep level stays put while those edges move, so its depth changes by that edge's shift.", "The formation energies and levels are from single points in our DFT code with r²SCAN, at the same k-point, on the structures that VASP relaxed: the perfect cell's and the defect's at charges of +2 and +1. The elements' energies are our DFT code's too, as the chemical potentials are. The structures, the spins, the orbitals that decide which states count and the band masses are VASP's. So are r²SCAN's own gap and band edges above.", "The level (+1/0) is shallow: no deeper state of its electron was found by a search that began in PBEsol, and a hydrogen-like model with a calculated band mass of 0.39 free-electron masses binds it by roughly 0.069 eV.", "At a charge of +1, it has 2 O at 2.07 to 2.11 Å, and one Ag atom has moved 1.4 Å away from it.", "At a charge of +2, where it isn't stable, the last carriers may be the band's own, which only so small a cell holds near the defect. Only its likeliest places were calculated, so a lower one may have been missed. Only the nearest neighbours are listed, so longer bonds may be left out.", "The remaining notes are on the crystal's structure and ground state.", "The crystal lies 83 meV per atom above another structure of this formula, a measured one (COD 1509232) in space group P6_3/mmc."]}, "run_times": {"this_property": ["Our DFT code, r²SCAN single point, 4 runs: from 9 s (16 atoms, 54 k-points) to 41 s (64 atoms, 1 k-point) on 4 vCPUs, summing to 1.9 min.", "Our DFT code, HSE06 single point (16 atoms, 90 k-points): 58 s on 16 vCPUs (AMD EPYC).", "Our DFT code, r²SCAN single point with band energies (16 atoms, 108 k-points, bands at 4 k-points): 19 s on 4 vCPUs (AMD EPYC).", "Our DFT code, r²SCAN DFPT Γ-point phonons, permittivity and Born charges with their ground state (16 atoms, 96 k-points, further k-points of its own for the field's response): 84 s on 16 vCPUs (AMD EPYC).", "pydefect, finite-size charge corrections, 10 runs: 2 to 3 s each on 4 vCPUs (AMD EPYC), summing to 25 s.", "Its runs, timed or not, include those on the perfect crystal, and any on an element, but not those behind its hull of competing phases."]}}